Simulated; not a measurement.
{"material": "amorphous Ta₀.₉In₀.₁O₂.₄ on GaN", "family": "amorphous insulators on GaN and silicon carbide", "design": {"channel": "GaN", "host": "Ta", "guest": "In", "share": 0.1, "nitrogen": 0}, "what": "one cell of amorphous Ta₀.₉In₀.₁O₂.₄", "formula": "In3Ta27O72", "method": "Quenched from the melt with the learned potential PET-MAD, which also gave the vibrations, and relaxed with its cell in r²SCAN (our DFT code). The gap with vibrations is from one snapshot, so its difference from the gap at rest is noisy. A gap is at Γ. It passes over one filled level for every 20 anions, and up to as many empty ones that are spread over fewer than ten atoms. The optical permittivity is from r²SCAN in VASP.", "check_against_measurements": {"summary": "Barriers for holes were compared with 18 photoemission values from three groups, mostly of simple oxides on GaN. A change of insulator within one group's values was 0.63 eV off, against 1.03 eV for predicting no change, but among the metal oxides alone it was hardly better than predicting no change. Barriers for electrons failed the same check (1.6 eV off, no better than no change), and oxynitrides, the interface's own dipole and the other properties are unchecked.", "properties": {"barrier for holes": {"bar": "missed, with an error in a change of 0.63 eV, where 0.5 was allowed and predicting no change gives 1.03", "least_change_taken_as_resolved": "0.65 eV"}}, "failed": {"barrier for electrons": "an error in a change of 1.63 eV, against a bar of 0.50 and 1.60 for predicting no change"}}, "known_limit": "Against 12 measured cases on GaN and SiC, ten of this method's conduction edges were within about 0.8 eV, as often high as low. MgO's was about 3 eV too low, and that of an oxide of Al and Ti 1.5 eV too high. So a change in the barrier for electrons between insulators was no better than predicting none.", "caveats": ["By our own rule, a cell is partly crystallised if its cations' strongest Bragg peak is over half a perfect crystal's. Glassy ones have 0.15 to 0.4 of it, and some lie between.", "The hybrid's gaps of these glasses can miss those of real films by about 2 eV either way. Silica's is 9.9 eV against a measured 8.9 (Afanas'ev and Stesmans, 2000), and MgO's barriers on GaN are 2.3 eV for holes and 0.1 for electrons, against a measured 1.2 and 2.8 (Supardan and colleagues, 2019)."], "quench_ps": 14.4, "partly_crystallised": false, "density_g_cm3": 6.159, "optical_permittivity_zz": 3.53, "gap_ev": {"r2scan": 4.191, "hse06": 5.28, "dielectric_dependent_pbe0": 6.368, "dielectric_dependent_pbe0_with_vibrations": 6.128}, "cations": {"In": {"anions_around": 4.667, "median_bond_angstrom": 2.077}, "Ta": {"anions_around": 5.333, "median_bond_angstrom": 1.929}}, "largest_force_left_ev_angstrom": 0.051, "structure_from_learned_potential": {"lattice_angstrom": [[11.998, 0.0, 0.0], [0.0, 11.998, 0.0], [0.0, 0.0, 11.998]], "sites_fractional": [["In", 0.1652, 0.4623, 0.6535], ["O", 0.2523, 0.1815, 0.8862], ["Ta", 0.8076, 0.3845, 0.8525], ["O", 0.8577, 0.0456, 0.714], ["Ta", 0.863, 0.1843, 0.6144], ["O", 0.745, 0.6091, 0.9678], ["O", 0.4634, 0.8291, 0.0636], ["Ta", 0.7797, 0.9011, 0.696], ["O", 0.1593, 0.5902, 0.3119], ["O", 0.6637, 0.2261, 0.1169], ["O", 0.5698, 0.0436, 0.9825], ["Ta", 0.6684, 0.8446, 0.2979], ["O", 0.2833, 0.1944, 0.1374], ["O", 0.8948, 0.7739, 0.0362], ["O", 0.8238, 0.8758, 0.5484], ["Ta", 0.3188, 0.256, 0.0005], ["Ta", 0.5978, 0.9007, 0.0442], ["Ta", 0.8944, 0.6084, 0.6732], ["In", 0.9347, 0.8872, 0.1597], ["Ta", 0.9153, 0.9478, 0.4387], ["O", 0.7712, 0.1395, 0.9234], ["O", 0.4732, 0.0864, 0.3964], ["O", 0.4922, 0.8149, 0.2827], ["O", 0.5255, 0.6066, 0.1146], ["O", 0.0526, 0.9511, 0.5057], ["O", 0.1363, 0.1003, 0.2909], ["O", 0.8151, 0.6023, 0.2078], ["O", 0.5759, 0.2773, 0.3316], ["O", 0.2297, 0.8325, 0.6867], ["Ta", 0.2933, 0.97, 0.6355], ["O", 0.1254, 0.79, 0.898], ["O", 0.0171, 0.191, 0.6508], ["Ta", 0.6925, 0.6034, 0.1132], ["Ta", 0.8174, 0.5942, 0.3769], ["O", 0.8704, 0.3137, 0.5177], ["O", 0.0208, 0.9248, 0.3079], ["O", 0.8385, 0.2715, 0.2616], ["Ta", 0.2969, 0.5055, 0.3698], ["Ta", 0.171, 0.9754, 0.378], ["O", 0.7, 0.1593, 0.6001], ["Ta", 0.6903, 0.325, 0.2384], ["O", 0.7976, 0.5123, 0.7656], ["O", 0.0029, 0.731, 0.6469], ["Ta", 0.1822, 0.2518, 0.2565], ["O", 0.9564, 0.5005, 0.3706], ["O", 0.1808, 0.807, 0.401], ["O", 0.0208, 0.1307, 0.8671], ["O", 0.6405, 0.9646, 0.6939], ["O", 0.7738, 0.7457, 0.7346], ["Ta", 0.1224, 0.7374, 0.7522], ["O", 0.3852, 0.6203, 0.3062], ["O", 0.0894, 0.3412, 0.8468], ["O", 0.2911, 0.6879, 0.1037], ["O", 0.2166, 0.3036, 0.6729], ["O", 0.4786, 0.2198, 0.5751], ["Ta", 0.6201, 0.1959, 0.9659], ["O", 0.1971, 0.06, 0.7186], ["O", 0.6427, 0.9609, 0.1822], ["O", 0.4265, 0.0273, 0.6893], ["Ta", 0.8963, 0.0504, 0.8987], ["Ta", 0.9174, 0.3517, 0.376], ["O", 0.6867, 0.8334, 0.9347], ["O", 0.4137, 0.4056, 0.4201], ["O", 0.2468, 0.0403, 0.5016], ["O", 0.2465, 0.3903, 0.9958], ["O", 0.247, 0.3996, 0.265], ["O", 0.3025, 0.2232, 0.3681], ["O", 0.3925, 0.8822, 0.5242], ["Ta", 0.1357, 0.2036, 0.7608], ["O", 0.8131, 0.6014, 0.5377], ["Ta", 0.4241, 0.7057, 0.1735], ["In", 0.1371, 0.6916, 0.0334], ["O", 0.9967, 0.4991, 0.6486], ["Ta", 0.4452, 0.2478, 0.4233], ["O", 0.2359, 0.52, 0.5103], ["Ta", 0.0836, 0.7193, 0.3227], ["O", 0.31, 0.9468, 0.305], ["O", 0.0857, 0.2989, 0.1264], ["O", 0.4741, 0.2625, 0.9875], ["Ta", 0.0746, 0.3893, 0.9972], ["O", 0.8347, 0.2777, 0.7459], ["O", 0.8728, 0.8952, 0.8426], ["Ta", 0.4455, 0.9344, 0.3917], ["O", 0.0706, 0.7677, 0.1727], ["O", 0.9469, 0.6614, 0.8343], ["O", 0.9376, 0.7144, 0.3815], ["O", 0.8198, 0.9006, 0.3018], ["O", 0.6973, 0.7003, 0.3615], ["O", 0.1884, 0.6013, 0.7551], ["O", 0.9239, 0.0088, 0.0436], ["Ta", 0.8274, 0.7388, 0.9054], ["O", 0.5758, 0.1819, 0.8018], ["O", 0.6092, 0.9172, 0.4208], ["Ta", 0.5642, 0.1164, 0.6681], ["O", 0.6689, 0.7616, 0.1461], ["O", 0.664, 0.4485, 0.1489], ["O", 0.7545, 0.4423, 0.3554], ["O", 0.0596, 0.2941, 0.3584], ["O", 0.6736, 0.3478, 0.9154], ["O", 0.0736, 0.5382, 0.0252], ["O", 0.8777, 0.0926, 0.4713], ["O", 0.9105, 0.3839, 0.9693]]}, "structure_after_r2scan": {"lattice_angstrom": [[12.046, -0.046, -0.213], [-0.046, 12.057, -0.039], [-0.213, -0.039, 11.851]], "sites_fractional": [["In", 0.1616, 0.4485, 0.6735], ["O", 0.2404, 0.1771, 0.8968], ["Ta", 0.8076, 0.373, 0.8423], ["O", 0.8562, 0.0421, 0.7105], ["Ta", 0.8646, 0.1741, 0.6005], ["O", 0.7165, 0.6105, 0.9683], ["O", 0.4463, 0.832, 0.0747], ["Ta", 0.7719, 0.8994, 0.6879], ["O", 0.1557, 0.5967, 0.3219], ["O", 0.6495, 0.2239, 0.1141], ["O", 0.557, 0.0419, 0.9773], ["Ta", 0.671, 0.8491, 0.2962], ["O", 0.302, 0.2092, 0.1444], ["O", 0.8564, 0.7841, 0.0421], ["O", 0.8365, 0.8653, 0.5497], ["Ta", 0.3229, 0.2588, 0.9984], ["Ta", 0.5792, 0.8987, 0.0418], ["Ta", 0.8932, 0.6058, 0.6884], ["In", 0.9325, 0.8922, 0.1522], ["Ta", 0.9273, 0.9265, 0.4368], ["O", 0.7718, 0.1343, 0.933], ["O", 0.4889, 0.0927, 0.466], ["O", 0.4941, 0.8206, 0.2976], ["O", 0.5083, 0.6037, 0.1308], ["O", 0.0711, 0.9331, 0.4981], ["O", 0.1437, 0.1029, 0.2866], ["O", 0.803, 0.6045, 0.2082], ["O", 0.5729, 0.2767, 0.3353], ["O", 0.252, 0.8275, 0.686], ["Ta", 0.2998, 0.9725, 0.6397], ["O", 0.13, 0.7843, 0.8952], ["O", 0.0193, 0.1784, 0.642], ["Ta", 0.675, 0.6034, 0.1163], ["Ta", 0.8196, 0.5959, 0.3805], ["O", 0.881, 0.3034, 0.5051], ["O", 0.031, 0.9209, 0.2988], ["O", 0.8328, 0.2808, 0.2509], ["Ta", 0.2901, 0.5124, 0.3856], ["Ta", 0.1827, 0.9786, 0.3741], ["O", 0.7034, 0.1569, 0.5783], ["Ta", 0.6812, 0.3221, 0.2329], ["O", 0.7892, 0.5012, 0.7587], ["O", 0.0102, 0.7251, 0.6686], ["Ta", 0.19, 0.2538, 0.2541], ["O", 0.9577, 0.5081, 0.3693], ["O", 0.2043, 0.8161, 0.3655], ["O", 0.0137, 0.1431, 0.8609], ["O", 0.6363, 0.9641, 0.6661], ["O", 0.7599, 0.7457, 0.7303], ["Ta", 0.146, 0.734, 0.7496], ["O", 0.3807, 0.6279, 0.3274], ["O", 0.0978, 0.3477, 0.8294], ["O", 0.28, 0.6946, 0.1262], ["O", 0.2183, 0.2888, 0.6696], ["O", 0.49, 0.2568, 0.5925], ["Ta", 0.6155, 0.1894, 0.9524], ["O", 0.1957, 0.0472, 0.7259], ["O", 0.6442, 0.9607, 0.1755], ["O", 0.4274, 0.0417, 0.6924], ["Ta", 0.8942, 0.0533, 0.8925], ["Ta", 0.9191, 0.3575, 0.3664], ["O", 0.6517, 0.8256, 0.927], ["O", 0.4151, 0.4162, 0.431], ["O", 0.2497, 0.0443, 0.5073], ["O", 0.2548, 0.3933, 0.9868], ["O", 0.2434, 0.4037, 0.2792], ["O", 0.3147, 0.2245, 0.3705], ["O", 0.401, 0.8814, 0.5312], ["Ta", 0.1354, 0.1918, 0.7565], ["O", 0.8209, 0.6048, 0.5416], ["Ta", 0.4185, 0.7098, 0.192], ["In", 0.138, 0.6852, 0.0311], ["O", 0.9956, 0.499, 0.6658], ["Ta", 0.4511, 0.265, 0.4354], ["O", 0.2288, 0.5112, 0.5252], ["Ta", 0.085, 0.7279, 0.3144], ["O", 0.3322, 0.9773, 0.3148], ["O", 0.1007, 0.2928, 0.1135], ["O", 0.4731, 0.2601, 0.9624], ["Ta", 0.0815, 0.3848, 0.9848], ["O", 0.8357, 0.2676, 0.7343], ["O", 0.8461, 0.8982, 0.8465], ["Ta", 0.459, 0.9453, 0.4091], ["O", 0.0504, 0.7531, 0.1603], ["O", 0.915, 0.6554, 0.8515], ["O", 0.9467, 0.7279, 0.3879], ["O", 0.8252, 0.9004, 0.2967], ["O", 0.7062, 0.7102, 0.3661], ["O", 0.2006, 0.5947, 0.7632], ["O", 0.9461, 0.0076, 0.0319], ["Ta", 0.7968, 0.7413, 0.9057], ["O", 0.5954, 0.1698, 0.7876], ["O", 0.6236, 0.9334, 0.417], ["Ta", 0.5645, 0.1221, 0.6423], ["O", 0.6486, 0.7603, 0.1487], ["O", 0.6504, 0.4469, 0.1492], ["O", 0.7555, 0.4483, 0.359], ["O", 0.0571, 0.2972, 0.3409], ["O", 0.679, 0.3392, 0.9129], ["O", 0.0787, 0.5307, 0.0206], ["O", 0.8887, 0.0714, 0.4699], ["O", 0.9191, 0.3759, 0.9562]]}, "run_times": ["r²SCAN and HSE06 on the channel's crystal in our DFT code (4 atoms): 11 s on 16 vCPUs (Intel Xeon).", "melt, quench and vibrations of the glass with PET-MAD, 6 runs (102 atoms): 977 to 1,163 s each on 4 vCPUs (Intel Xeon).", "r²SCAN relaxation of the glass in our DFT code, 6 runs (102 atoms): 359 to 1,834 s each on 16 vCPUs (Intel Xeon).", "levels of the glass in our DFT code, once with HSE06 and twice with dielectric-dependent PBE0, 6 runs (102 atoms): 379 to 1,268 s each on 16 vCPUs (Intel Xeon).", "melt and quench of the insulator on the channel with PET-MAD, 10 runs (279 atoms): 822 to 1,448 s each on 16 vCPUs (AMD EPYC, Intel Xeon).", "r²SCAN relaxation of the stack in our DFT code, 10 runs (369 atoms): 423 to 1,060 s each on 16 vCPUs (Intel Xeon)."]}